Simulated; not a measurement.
{"material": "amorphous Si₀.₈Ga₀.₂O₁.₆₃N₀.₁₈ on GaSb", "family": "amorphous insulators on silicon, germanium and other cubic channels", "design": {"channel": "GaSb", "host": "Si", "guest": "Ga", "share": 0.2, "nitrogen": 0.1}, "what": "one cell of amorphous Si₀.₈Ga₀.₂O₁.₆₃N₀.₁₈", "formula": "Ga8N8O68Si34", "method": "Quenched from the melt with the learned potential PET-MAD, which also gave the vibrations, and relaxed with its cell in r²SCAN (our DFT code). The gap with vibrations is from one snapshot, so its difference from the gap at rest is noisy. A gap is at Γ. It passes over one filled level for every 20 anions, and up to as many empty ones that are spread over fewer than ten atoms. The optical permittivity is from r²SCAN in VASP.", "check_against_measurements": {"summary": "This method failed its check, against internal photoemission from one group on 12 channels and photoemission from seven groups on silicon. Between channels, a change in the insulator's conduction edge over the channel's valence edge was 0.68 eV off (root mean square), where 0.5 was allowed and predicting no change gives 0.70. A change of insulator was 0.69 eV off for electrons, against 0.64, and 0.87 for holes, against 0.92. Without silica, both were about twice as far off as predicting no change. Against internal photoemission, the conduction edges of insulators other than silica lay 0.5 eV too low on silicon, on average, and 0.5 eV too high on germanium. Barriers for holes were 0.7 eV too high on average, and Al₂O₃'s and HfO₂'s on silicon 0.9 to 2.3 eV too high. Nine of the alloy channels weren't compared, SiGe among them. The channel's gap, which the barrier for electrons subtracts, is unchecked, as are the density, the permittivity and the bonds.", "properties": {}}, "caveats": ["By our own rule, a cell is partly crystallised if its cations' strongest Bragg peak is over half a perfect crystal's. Glassy ones have 0.15 to 0.4 of it, and some lie between.", "The hybrid's gaps of these glasses can miss those of real films by about 2 eV either way. Silica's is 9.9 eV against a measured 8.9 (Afanas'ev and Stesmans, 2000)."], "quench_ps": 13.8, "partly_crystallised": false, "density_g_cm3": 2.56, "optical_permittivity_zz": 2.368, "gap_ev": {"r2scan": 4.371, "hse06": 5.484, "dielectric_dependent_pbe0": 7.899, "dielectric_dependent_pbe0_with_vibrations": 7.504}, "cations": {"Ga": {"anions_around": 3.75, "median_bond_angstrom": 1.837}, "Si": {"anions_around": 4.0, "median_bond_angstrom": 1.632}}, "largest_force_left_ev_angstrom": 0.051, "structure_from_learned_potential": {"lattice_angstrom": [[12.063, 0.0, 0.0], [0.0, 12.063, 0.0], [0.0, 0.0, 12.063]], "sites_fractional": [["O", 0.3954, 0.0853, 0.0674], ["O", 0.0096, 0.5864, 0.5095], ["O", 0.4786, 0.8804, 0.9726], ["O", 0.3932, 0.2716, 0.4071], ["Si", 0.748, 0.9111, 0.4826], ["Si", 0.6417, 0.1378, 0.4844], ["Ga", 0.8048, 0.7385, 0.3219], ["Si", 0.7821, 0.5524, 0.1353], ["O", 0.5567, 0.4383, 0.9178], ["O", 0.8696, 0.0438, 0.7194], ["O", 0.9986, 0.3032, 0.0186], ["Si", 0.3376, 0.0984, 0.7969], ["O", 0.6658, 0.2702, 0.5032], ["O", 0.1194, 0.9689, 0.2683], ["Ga", 0.9129, 0.0679, 0.8629], ["Si", 0.0184, 0.2541, 0.8954], ["Ga", 0.4088, 0.954, 0.2459], ["O", 0.2913, 0.9213, 0.1381], ["O", 0.0364, 0.663, 0.1134], ["Si", 0.1956, 0.3129, 0.7265], ["O", 0.7578, 0.237, 0.0105], ["Si", 0.0143, 0.4173, 0.0874], ["O", 0.3818, 0.0222, 0.6933], ["Si", 0.1026, 0.6572, 0.446], ["O", 0.1739, 0.7666, 0.2454], ["O", 0.5111, 0.4463, 0.1248], ["Si", 0.1403, 0.4322, 0.3176], ["O", 0.6297, 0.8388, 0.4571], ["O", 0.1033, 0.4802, 0.0087], ["O", 0.8131, 0.6348, 0.4249], ["O", 0.0909, 0.3274, 0.8119], ["O", 0.7742, 0.8576, 0.8421], ["O", 0.6057, 0.0145, 0.7529], ["Si", 0.8738, 0.561, 0.5154], ["O", 0.5, 0.4506, 0.3347], ["O", 0.9652, 0.8362, 0.2162], ["N", 0.3468, 0.4947, 0.9488], ["O", 0.5381, 0.0869, 0.5575], ["O", 0.7642, 0.4064, 0.8686], ["Si", 0.4, 0.2048, 0.1164], ["Si", 0.7654, 0.2758, 0.8824], ["Si", 0.7507, 0.3546, 0.5688], ["O", 0.7246, 0.1157, 0.1782], ["Si", 0.1432, 0.6496, 0.1914], ["N", 0.8239, 0.6785, 0.1827], ["O", 0.4017, 0.8262, 0.3225], ["O", 0.6893, 0.5179, 0.2262], ["O", 0.6892, 0.8577, 0.0469], ["Si", 0.7011, 0.5756, 0.6722], ["N", 0.0552, 0.1192, 0.8879], ["Si", 0.1465, 0.0472, 0.9607], ["Si", 0.5619, 0.7688, 0.5513], ["Si", 0.3061, 0.5341, 0.8134], ["O", 0.5412, 0.9461, 0.1769], ["O", 0.2406, 0.5996, 0.1172], ["O", 0.1562, 0.2956, 0.6007], ["O", 0.4486, 0.7038, 0.5113], ["O", 0.7838, 0.8544, 0.5994], ["Si", 0.3124, 0.1847, 0.3406], ["Ga", 0.3559, 0.96, 0.996], ["O", 0.6638, 0.3189, 0.2574], ["Si", 0.1702, 0.9826, 0.1427], ["O", 0.3815, 0.4612, 0.5174], ["Si", 0.507, 0.9989, 0.6527], ["O", 0.9982, 0.1731, 0.5093], ["O", 0.2731, 0.4353, 0.3272], ["O", 0.2686, 0.2059, 0.7594], ["O", 0.6681, 0.2067, 0.821], ["O", 0.4571, 0.1416, 0.8459], ["Si", 0.7969, 0.8831, 0.97], ["O", 0.5189, 0.2068, 0.1755], ["N", 0.618, 0.0579, 0.9854], ["N", 0.263, 0.0185, 0.8865], ["Si", 0.3893, 0.4055, 0.3981], ["Si", 0.5849, 0.1065, 0.8587], ["O", 0.078, 0.3702, 0.4168], ["O", 0.2034, 0.6064, 0.8718], ["Ga", 0.3513, 0.5925, 0.5781], ["O", 0.8902, 0.235, 0.8458], ["O", 0.6747, 0.5884, 0.8032], ["N", 0.232, 0.6676, 0.4951], ["O", 0.605, 0.1262, 0.3567], ["O", 0.6745, 0.4476, 0.6338], ["Si", 0.739, 0.1072, 0.0449], ["Ga", 0.8707, 0.1365, 0.5849], ["Si", 0.4543, 0.4199, 0.0049], ["Ga", 0.7586, 0.9364, 0.7194], ["Si", 0.6305, 0.1891, 0.2425], ["Si", 0.2198, 0.5448, 0.9928], ["O", 0.3571, 0.0605, 0.3378], ["O", 0.5193, 0.8678, 0.6321], ["O", 0.0829, 0.399, 0.2025], ["Si", 0.6751, 0.5012, 0.9041], ["Si", 0.0731, 0.8457, 0.2935], ["O", 0.2638, 0.4268, 0.7418], ["O", 0.0529, 0.7807, 0.4106], ["Si", 0.1023, 0.2517, 0.4849], ["O", 0.108, 0.9311, 0.0298], ["N", 0.7534, 0.0539, 0.5104], ["O", 0.401, 0.2974, 0.0185], ["O", 0.8976, 0.8001, 0.006], ["O", 0.1704, 0.1058, 0.0862], ["Ga", 0.3317, 0.7578, 0.4225], ["O", 0.1919, 0.1909, 0.4034], ["O", 0.1123, 0.5778, 0.3143], ["O", 0.8384, 0.4314, 0.4955], ["O", 0.8939, 0.4731, 0.115], ["Si", 0.576, 0.933, 0.0493], ["O", 0.8312, 0.5938, 0.6396], ["O", 0.7191, 0.5595, 0.016], ["Si", 0.5883, 0.4291, 0.2351], ["Si", 0.9293, 0.746, 0.122], ["O", 0.8191, 0.8761, 0.3748], ["O", 0.3751, 0.6053, 0.7255], ["O", 0.8232, 0.2701, 0.6414], ["O", 0.3083, 0.2325, 0.2127], ["O", 0.6278, 0.6694, 0.6108], ["N", 0.8373, 0.0198, 0.9884]]}, "structure_after_r2scan": {"lattice_angstrom": [[12.055, 0.07, 0.241], [0.07, 12.026, 0.065], [0.241, 0.065, 12.145]], "sites_fractional": [["O", 0.397, 0.0881, 0.0665], ["O", 0.0087, 0.5819, 0.5088], ["O", 0.4821, 0.8814, 0.9747], ["O", 0.3928, 0.2698, 0.4065], ["Si", 0.7473, 0.9111, 0.4846], ["Si", 0.6448, 0.1395, 0.4836], ["Ga", 0.807, 0.7391, 0.3179], ["Si", 0.7817, 0.5536, 0.132], ["O", 0.5636, 0.4354, 0.9204], ["O", 0.8711, 0.0422, 0.7171], ["O", 0.9958, 0.3008, 0.0211], ["Si", 0.3401, 0.1039, 0.8017], ["O", 0.6661, 0.2719, 0.5033], ["O", 0.1111, 0.9682, 0.2697], ["Ga", 0.9172, 0.0677, 0.8564], ["Si", 0.0179, 0.2536, 0.8978], ["Ga", 0.4071, 0.9515, 0.2455], ["O", 0.2897, 0.927, 0.1417], ["O", 0.0391, 0.6607, 0.1127], ["Si", 0.1963, 0.3169, 0.7285], ["O", 0.7536, 0.2392, 0.0033], ["Si", 0.0149, 0.4131, 0.0908], ["O", 0.3842, 0.0278, 0.6982], ["Si", 0.1017, 0.6549, 0.4454], ["O", 0.1714, 0.7655, 0.2402], ["O", 0.5077, 0.4519, 0.1232], ["Si", 0.1391, 0.4289, 0.3172], ["O", 0.6277, 0.8431, 0.4611], ["O", 0.1089, 0.4732, 0.0127], ["O", 0.8194, 0.6315, 0.4171], ["O", 0.0909, 0.3309, 0.816], ["O", 0.7845, 0.8557, 0.8424], ["O", 0.6074, 0.0143, 0.7528], ["Si", 0.8728, 0.5592, 0.5119], ["O", 0.4967, 0.4505, 0.3321], ["O", 0.9625, 0.8301, 0.2184], ["N", 0.3504, 0.4936, 0.9441], ["O", 0.541, 0.0866, 0.5584], ["O", 0.7689, 0.4077, 0.8595], ["Si", 0.399, 0.2043, 0.1213], ["Si", 0.7667, 0.2767, 0.8751], ["Si", 0.7471, 0.3547, 0.5699], ["O", 0.7223, 0.1156, 0.1714], ["Si", 0.1434, 0.6476, 0.19], ["N", 0.8217, 0.6794, 0.1778], ["O", 0.3986, 0.8168, 0.311], ["O", 0.6841, 0.5217, 0.2214], ["O", 0.6925, 0.8585, 0.0456], ["Si", 0.6957, 0.5763, 0.6712], ["N", 0.0566, 0.1186, 0.8889], ["Si", 0.146, 0.0495, 0.9646], ["Si", 0.5571, 0.7709, 0.5541], ["Si", 0.3069, 0.5355, 0.8121], ["O", 0.5413, 0.9477, 0.1754], ["O", 0.2423, 0.5955, 0.1158], ["O", 0.1569, 0.2984, 0.6053], ["O", 0.4449, 0.7093, 0.5124], ["O", 0.7796, 0.8532, 0.6005], ["Si", 0.314, 0.1804, 0.3466], ["Ga", 0.3583, 0.9624, 0.9989], ["O", 0.6613, 0.3203, 0.246], ["Si", 0.1668, 0.9863, 0.1455], ["O", 0.3747, 0.4608, 0.5141], ["Si", 0.5092, 0.0001, 0.656], ["O", 0.0003, 0.174, 0.5197], ["O", 0.272, 0.4326, 0.3243], ["O", 0.2719, 0.2118, 0.7632], ["O", 0.671, 0.2072, 0.8171], ["O", 0.4594, 0.1453, 0.8468], ["Si", 0.8027, 0.8835, 0.9689], ["O", 0.5139, 0.2037, 0.1833], ["N", 0.6195, 0.0586, 0.9821], ["N", 0.2666, 0.0226, 0.8927], ["Si", 0.3854, 0.4042, 0.3964], ["Si", 0.5868, 0.1079, 0.8572], ["O", 0.0793, 0.3681, 0.4205], ["O", 0.2044, 0.6073, 0.8759], ["Ga", 0.347, 0.5922, 0.5769], ["O", 0.894, 0.2345, 0.8431], ["O", 0.6727, 0.5907, 0.8026], ["N", 0.23, 0.665, 0.4918], ["O", 0.6118, 0.1293, 0.3575], ["O", 0.6692, 0.4483, 0.6353], ["Si", 0.7386, 0.1085, 0.0389], ["Ga", 0.8678, 0.1361, 0.5867], ["Si", 0.4561, 0.4216, 0.0052], ["Ga", 0.7613, 0.9338, 0.7213], ["Si", 0.6295, 0.1896, 0.2401], ["Si", 0.2225, 0.5419, 0.9935], ["O", 0.3603, 0.0555, 0.3439], ["O", 0.5156, 0.868, 0.6385], ["O", 0.0797, 0.3952, 0.2062], ["Si", 0.6797, 0.5018, 0.9024], ["Si", 0.0692, 0.8427, 0.2927], ["O", 0.2628, 0.4315, 0.7404], ["O", 0.0509, 0.7784, 0.4105], ["Si", 0.104, 0.2522, 0.4931], ["O", 0.1092, 0.9328, 0.0353], ["N", 0.7558, 0.0545, 0.5101], ["O", 0.402, 0.3005, 0.0267], ["O", 0.9057, 0.8032, 0.0055], ["O", 0.1649, 0.1099, 0.088], ["Ga", 0.3317, 0.7538, 0.4188], ["O", 0.1949, 0.1863, 0.4148], ["O", 0.1123, 0.5758, 0.3133], ["O", 0.837, 0.4297, 0.4956], ["O", 0.8946, 0.4727, 0.1164], ["Si", 0.578, 0.9333, 0.0482], ["O", 0.8253, 0.5953, 0.6338], ["O", 0.7259, 0.5577, 0.0114], ["Si", 0.5847, 0.4319, 0.2295], ["Si", 0.9314, 0.745, 0.1199], ["O", 0.8197, 0.8741, 0.3765], ["O", 0.3742, 0.6079, 0.7212], ["O", 0.8161, 0.2692, 0.6437], ["O", 0.3036, 0.226, 0.2189], ["O", 0.6204, 0.6686, 0.611], ["N", 0.8393, 0.0211, 0.9834]]}, "run_times": ["r²SCAN and HSE06 on the channel's crystal in our DFT code (8 atoms): 64 s on 16 vCPUs (AMD EPYC).", "melt, quench and vibrations of the glass with PET-MAD, 6 runs (118 atoms): 3,017 to 3,439 s each on 4 vCPUs (AMD EPYC).", "r²SCAN relaxation of the glass in our DFT code, 6 runs (118 atoms): 112 to 218 s each on 16 vCPUs (AMD EPYC).", "levels of the glass in our DFT code, once with HSE06 and twice with dielectric-dependent PBE0, 6 runs (118 atoms): 243 to 452 s each on 16 vCPUs (AMD EPYC, Intel Xeon).", "melt and quench of the insulator on the channel with PET-MAD, 10 runs (282 atoms): 706 to 1,821 s each on 16 vCPUs (AMD EPYC, Intel Xeon).", "r²SCAN relaxation of the stack in our DFT code, 10 runs (282 atoms): 394 to 677 s each on 16 vCPUs (AMD EPYC, Intel Xeon)."]}